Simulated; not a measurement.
{"formula": "Ba2Sb2O7", "space_group": "Imma", "property": "surface energy and band edges", "of": {"face": "(1 1 0)", "terminations": ["half a plane of O, with O at 0.41 Å and 2 O at 1.04 Å beneath it as cut", "half a plane of O, with O at 0.41 Å and 2 O at 1.04 Å beneath it as cut"]}, "method": {"name": "r²SCAN on a slab, with HSE06 for the band edges that are marked so", "program": "dft", "known_error": "In our tests on ten faces, ionisation energies were on average 0.4 eV off in HSE06 and 0.8 in r²SCAN, and up to 1.1 and 1.7 too low (MgO), and seven faces' affinities 0.3 and 0.4 eV off on average, and up to 0.9 and 1.2; the surface energy is untested."}, "notes": ["The band edges are the crystal's own, and leave out the face's states in the gap, which either side may hold.", "The cut leaves half of one plane on each side, and a face that ends in a whole plane can have very different values.", "The cut breaks 9.5 Ba–O (2.60 to 2.93 Å) and 5.7 Sb–O (2.07 Å) bonds per nm², for the two new faces together.", "The slab's two sides end in the same planes, but their atoms may lie differently, so its energy and stress are their means, and any pair of numbers has one for each.", "The slab is bare and stoichiometric. A learned potential (PET-OMat) chose its cut and starting positions, from which r²SCAN relaxed it, with its middle held. A reconstruction may have been missed.", "The values leave out spin–orbit coupling.", "The remaining notes are on the crystal's structure and ground state.", "The gap in r²SCAN is typically 20 to 30% too narrow, by our tests."], "caution": "Some of these results are doubtful; see the notes after them.", "structure": {"cell": {"a": 7.689, "b": 10.618, "c": 7.989}, "sites": [["Ba", "4a", 0, 0, 0], ["Ba", "4c", 0.25, 0.25, 0.25], ["Sb", "4b", 0, 0, 0.5], ["Sb", "4d", 0.25, 0.25, 0.75], ["O", "4e", 0, 0.25, 0.8453], ["O", "8h", 0, 0.0881, 0.2927], ["O", "16j", 0.1964, 0.1197, 0.5763]], "relaxed_in": "r²SCAN", "starting_structure": "a calculated one from the Materials Project", "slab": {"atoms": 132, "thickness_A": 18.7, "surface_cell": {"a": 7.68, "b": 13.66, "gamma": 87.3}}}, "values": {"mean_surface_energy_J_per_m2": 0.79, "ionisation_energy_eV": [6.07, 6.09], "electron_affinity_eV": [4.21, 4.23], "ionisation_energy_hse06_eV": [6.87, 6.89], "electron_affinity_hse06_eV": [4.02, 4.04], "filled_surface_states_above_valence_top_eV": 0.68, "mean_tensile_surface_stress_averaged_over_directions_N_per_m": 0.8, "outer_atoms_move_out_from_slab_middle_A": [{"O": -0.23}, {"O": -0.26}]}, "ground_state": {"method": "r²SCAN", "program": "dft", "energy_above_hull_meV_per_atom": 19, "magnetic_order": "none"}, "notes_on_the_results": {"notes": ["The surface energy isn't converged with thickness: a thinner slab gives 0.86 J/m².", "The surface stress isn't converged with thickness: a thinner slab gives 0.4 N/m."]}, "run_times": {"this_property": ["The learned potential PET-OMat, first guess at the structure, which DFT may not use (22 atoms): 9 s on 4 vCPUs (AMD EPYC).", "The learned potential PET-OMat, screening and relaxations of candidate slabs, 4 runs (at most 128 atoms): from 76 s (1 face) to 9.9 min (13 faces) on 16 vCPUs, summing to 16 min.", "r²SCAN single point, 24 runs: from 13 s (44 atoms, 24 k-points) to 8.7 min (132 atoms, 32 k-points, cell with vacuum) on 16 vCPUs (AMD EPYC), summing to 45 min.", "r²SCAN single point, 4 runs (22 atoms): from 15 s (45 k-points) to 55 s (112 k-points) on 4 vCPUs, summing to 2.2 min.", "r²SCAN relaxation in a fixed cell, 8 runs (cell with vacuum): from 39 s (44 atoms, 9 k-points, 6 steps) to 2.6 min (132 atoms, 6 k-points, 7 steps) on 16 vCPUs, summing to 12 min.", "r²SCAN single point with band energies, 2 runs (cell with vacuum): 3.3 min (66 atoms, 64 k-points, bands at 13 k-points) and 5.0 min (132 atoms, 6 k-points, bands at 17 k-points) on 16 vCPUs (AMD EPYC).", "r²SCAN single point with band energies (22 atoms, 3×3×3 k-mesh, bands at 1 k-point): 21 s on 4 vCPUs (Intel Xeon).", "HSE06 single point with band energies (22 atoms, 3×3×3 k-mesh, bands at 2 k-points): 25 s on 16 vCPUs (AMD EPYC).", "HSE06 single point, 3 runs (cell with vacuum): from 99 s (88 atoms, 2 k-points) to 3.4 min (66 atoms, 6 k-points) on 16 vCPUs (AMD EPYC), summing to 7.2 min.", "Together these used 24 vCPU-hours.", "These runs were for 5 cuts of its faces together."]}}